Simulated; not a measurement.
{"subject": "Diffusion of W along the Σ7 (21-30)[0001] symmetric tilt boundary of Ru (hcp)", "series": ["Solutes and the host's own atoms diffusing along the Σ7 (21-30)[0001] symmetric tilt boundary of Ru (hcp), in which the moving element changes", "Diffusion of W along grain boundaries of Ru (hcp), in which the boundary changes", "Diffusion of W along the Σ7 (21-30)[0001] symmetric tilt boundary of metals, in which the host changes"], "method": "Plane-wave PAW r²SCAN, at a cutoff of 450 eV, with no spin–orbit coupling, zero-point energy, tunnelling or entropy. The periodic cell has 108 sites and one defect, 8.3 Å from its images. Its size is fixed, as are the atoms at its second boundary, 12.2 Å away. The perfect crystal's cell has 96 sites, and meshes that are about as dense. A learned potential proposed the defect's forms and the hops between them, some of several atoms at once, within about 4.5 Å of the boundary. An optimiser of ours then relaxed on r²SCAN's forces the forms that might be lowest, and the forms and saddles of the lowest routes, aiming at 0.03 eV/Å, on 6 k-points and with a Gaussian smearing of 0.25 eV. Those runs had no spin. It passed by those of the host's hops that the potential, corrected by the case's DFT results, put about 0.3 eV or more under their route's top. For some lesser hop it found only a path that stays under the route's top, and no saddle. Hops in which atoms pass from site to site in a ring round the cell were left out. Each relaxed hop was traced from end to end, in steps that move no atom by more than about 1 Å, so a short one may have no points but its ends and its top. No frequencies were calculated. Each energy is a single point on 39 k-points, with a search for lower electronic states, extrapolated from a smearing of 0.15 eV. There the program solves a few k-points and interpolates to the rest, and the search's trials take a coarser mesh. The other methods are such single points on r²SCAN's deciding structures, on 39 k-points, scaled to their own volume of Ru: PBEsol (360 eV, lengths × 0.9954) and RPBE (360 eV, lengths × 1.0116). Lengths, charges and moments are r²SCAN's. A route is a chain of hops that carries W on without end, at least partly along the named direction, and its migration barrier is its highest point over that defect's lowest form. A guest and its vacancy or extra atom travel together, within about half the cell's width, so routes on which they part are left out. Each activation energy counts from the lowest state in its own cell, so where the boundary binds the mover it can have a higher one than the crystal and still carry more. An activation energy adds the cost of forming that defect from the lowest state of W in the same cell, with the host's atoms taken from or given to the perfect crystal.", "known_errors": "In random cases without a gap, a second search, twice as hard and on another potential, changed the easiest direction's value by 0.03 eV on average (2% of the mean value), and by over 0.1 eV in 4 of 32, and the other direction's by 0.02 eV on average (1% of the mean value), and by over 0.1 eV in 3 of 32. In tests, mostly of metals' grain boundaries, a new search in a cell of about twice the area changed the easiest direction's value by 0.15 eV on average (8% of the mean value), and by over 0.1 eV in 7 of 12, and the other direction's by 0.13 eV on average (6% of the mean value), and by over 0.1 eV in 3 of 11. One ordered boundary or interface at 0 K isn't a real one, which is more disordered and has many routes.", "lab_check": "This sort missed its lab check, of activation energies in metals. Differences between guests in one metal were off by 0.41 eV, or 148% of their measured size. Differences between metals' self-diffusion were off by 0.50 eV, or 54% of their measured size. Most guests' measurements are of the triple product, which includes segregation, and were compared with the route's top over the guest in the perfect crystal. The median of three of our higher-energy boundaries stood for a polycrystal. Each was taken in its easiest direction, though a real polycrystal needs the harder ones too.", "clean_boundary": {"method": "r²SCAN", "crystal": "hcp", "sigma": 7, "disorientation_deg": 21.79, "energy_J_m2": 1.841, "excess_volume_A": 0.29, "work_of_separation_J_m2": 5.22, "roomiest_hole_radius_A": 2.02, "roomiest_hole_radius_in_the_bulk_A": 1.89, "repeat_in_coincidence_cells": 1, "found_by": "A search of 1,330 trials on interatomic potentials, ranked by the learned PET-MAD, varied the grains' slide, the boundary's number of atoms and its repeat, at the crystal's composition. r²SCAN relaxed the lowest candidates, and this is the lowest of those that ended soundly, or the simplest that ties with it."}, "doubts": ["Some of these results are doubtful; see the notes after them."], "in_the_perfect_crystal": [{"defect": "W on a site", "searched": {"PET-MAD": {"starts": 5, "forms": 1}, "r²SCAN": {"forms": 1}}, "forms": [{"form": "A", "W": {"neighbours_A": {"Ru": [2.65, 2.65, 2.65, 2.65, 2.65, 2.65, 2.72, 2.72, 2.72, 2.72, 2.72, 2.72]}, "next_atom_beyond_those_A": 3.78, "Voronoi_volume_A3": 13.7, "from_the_nearest_Ru_site_A": 0.0, "Bader_charge_e": 0.91}, "over_the_lowest_form_eV": {"r²SCAN": 0.0}}], "lowest_form_over_the_lowest_state_of_W_here_eV": {"r²SCAN": 0.0, "PBEsol": 0.0, "RPBE": 0.0}}, {"defect": "W in place of Ru, with one Ru vacancy", "searched": {"PET-MAD": {"starts": 40, "forms": 15, "paths": 51}, "r²SCAN": {"forms": 11, "paths": 4, "further_tops_looked_at": 9}}, "forms": [{"form": "A", "W": {"neighbours_A": {"Ru": [2.65, 2.65, 2.65, 2.65, 2.65, 2.65, 2.72, 2.72, 2.72, 2.72, 2.73, 2.74]}, "next_atom_beyond_those_A": 3.77, "Voronoi_volume_A3": 13.7, "from_the_nearest_Ru_site_A": 0.0, "Bader_charge_e": 0.93}, "emptiest_Ru_site_before_it_was_emptied": {"neighbours_A": {"Ru": [2.64, 2.64, 2.64, 2.64, 2.64, 2.64, 2.7, 2.7, 2.7, 2.7, 2.7, 2.7]}, "next_atom_beyond_those_A": 3.78, "Voronoi_volume_A3": 13.5}, "nearest_atom_to_that_site_now_A": 2.61, "W_to_that_A": 5.41, "over_the_lowest_form_eV": {"r²SCAN": 0.0}}, {"form": "B", "W": {"neighbours_A": {"Ru": [2.63, 2.63, 2.64, 2.64, 2.68, 2.68, 2.68, 2.72, 2.72, 2.77, 2.77]}, "next_atom_beyond_those_A": 3.72, "Voronoi_volume_A3": 14.9, "from_the_nearest_Ru_site_A": 0.08, "Bader_charge_e": 0.89}, "emptiest_Ru_site_before_it_was_emptied": {"neighbours_A": {"Ru": [2.64, 2.64, 2.64, 2.64, 2.64, 2.64, 2.7, 2.7, 2.7, 2.7, 2.7, 2.7]}, "next_atom_beyond_those_A": 3.78, "Voronoi_volume_A3": 13.5}, "nearest_atom_to_that_site_now_A": 2.57, "W_to_that_A": 2.57, "over_the_lowest_form_eV": {"r²SCAN": 0.04}}, {"form": "C", "W": {"neighbours_A": {"Ru": [2.65, 2.65, 2.65, 2.65, 2.65, 2.66, 2.71, 2.72, 2.72, 2.72, 2.72, 2.76]}, "next_atom_beyond_those_A": 3.77, "Voronoi_volume_A3": 13.7, "from_the_nearest_Ru_site_A": 0.0, "Bader_charge_e": 0.91}, "emptiest_Ru_site_before_it_was_emptied": {"neighbours_A": {"Ru": [2.64, 2.64, 2.64, 2.64, 2.64, 2.64, 2.7, 2.7, 2.7, 2.7, 2.7, 2.7]}, "next_atom_beyond_those_A": 3.78, "Voronoi_volume_A3": 13.5}, "nearest_atom_to_that_site_now_A": 2.6, "W_to_that_A": 4.65, "over_the_lowest_form_eV": {"r²SCAN": 0.07}}, {"form": "D", "W": {"neighbours_A": {"Ru": [2.65, 2.65, 2.65, 2.65, 2.66, 2.66, 2.72, 2.72, 2.72, 2.72, 2.73, 2.73]}, "next_atom_beyond_those_A": 3.78, "Voronoi_volume_A3": 13.7, "from_the_nearest_Ru_site_A": 0.0, "Bader_charge_e": 0.91}, "emptiest_Ru_site_before_it_was_emptied": {"neighbours_A": {"Ru": [2.64, 2.64, 2.64, 2.64, 2.64, 2.64, 2.7, 2.7, 2.7, 2.7, 2.7, 2.7]}, "next_atom_beyond_those_A": 3.78, "Voronoi_volume_A3": 13.5}, "nearest_atom_to_that_site_now_A": 2.61, "W_to_that_A": 6.02, "over_the_lowest_form_eV": {"r²SCAN": 0.08}}], "lowest_form_over_the_lowest_state_of_W_here_eV": {"r²SCAN": 2.81, "PBEsol": 3.04, "RPBE": 2.64}, "main_hops": [{"hop": 1, "between_forms": ["B", "B"], "atoms_that_move_A": [["W", 2.49]], "W_at_the_top": {"neighbours_A": {"Ru": [2.45, 2.45, 2.45, 2.46]}, "next_atom_beyond_those_A": 2.98, "Voronoi_volume_A3": 17.3, "Bader_charge_e": 0.87}, "top_over_its_two_ends_eV": {"r²SCAN": [1.81, 1.81]}, "top_over_the_lowest_form_eV": {"r²SCAN": 1.85}}, {"hop": 2, "between_forms": ["C", "B"], "atoms_that_move_A": [["Ru", 2.67]], "Ru_at_the_top": {"neighbours_A": {"Ru": [2.4, 2.44, 2.44, 2.54, 2.79, 2.8, 2.83, 2.84]}, "next_atom_beyond_those_A": 3.45, "Voronoi_volume_A3": 16.7, "Bader_charge_e": 0.08}, "top_over_its_two_ends_eV": {"r²SCAN": [2.29, 2.33]}, "top_over_the_lowest_form_eV": {"r²SCAN": 2.37}}, {"hop": 3, "between_forms": ["D", "A"], "atoms_that_move_A": [["Ru", 2.57]], "Ru_at_the_top": {"neighbours_A": {"Ru": [2.45, 2.45, 2.45, 2.45]}, "next_atom_beyond_those_A": 2.94, "Voronoi_volume_A3": 17.2, "Bader_charge_e": 0.08}, "top_over_its_two_ends_eV": {"r²SCAN": [2.3, 2.38]}, "top_over_the_lowest_form_eV": {"r²SCAN": 2.38}}, {"hop": 4, "between_forms": ["D", "C"], "atoms_that_move_A": [["Ru", 2.69]], "Ru_at_the_top": {"neighbours_A": {"Ru": [2.39, 2.44, 2.44, 2.55, 2.8, 2.81, 2.81, 2.82]}, "next_atom_beyond_those_A": 3.47, "Voronoi_volume_A3": 16.7, "Bader_charge_e": 0.09}, "top_over_its_two_ends_eV": {"r²SCAN": [2.38, 2.38]}, "top_over_the_lowest_form_eV": {"r²SCAN": 2.46}}], "lowest_route_in_any_direction": {"hops_in_a_repeat": 14, "repeat_A": 4.26, "highest_hop": 4, "migration_barrier_eV": {"r²SCAN": 2.46, "PBEsol": 2.52, "RPBE": 2.26}}}, {"defect": "W as an interstitial, or on a site beside an interstitial Ru atom", "not_calculated": "The learned potential put this defect's forms, and any routes that it found, over 1 eV above another's."}], "at_the_boundary": [{"defect": "W on a site", "searched": {"PET-MAD": {"starts": 35, "forms": 19}, "r²SCAN": {"forms": 6}}, "forms": [{"form": "A", "W": {"height_A": 0.8, "neighbours_A": {"Ru": [2.6, 2.6, 2.66, 2.66, 2.69, 2.71, 2.73, 2.73, 2.84, 2.84, 2.89, 2.93]}, "next_atom_beyond_those_A": 3.82, "Voronoi_volume_A3": 14.5, "from_the_nearest_Ru_site_A": 0.02, "Bader_charge_e": 0.86}, "over_the_lowest_form_eV": {"r²SCAN": 0.0}}, {"form": "B", "W": {"height_A": 0.86, "neighbours_A": {"Ru": [2.64, 2.69, 2.74, 2.74, 2.8, 2.84, 2.84, 2.98, 2.98, 3.01, 3.03, 3.04, 3.14]}, "next_atom_beyond_those_A": 3.56, "Voronoi_volume_A3": 16.6, "from_the_nearest_Ru_site_A": 0.14, "Bader_charge_e": 0.84}, "over_the_lowest_form_eV": {"r²SCAN": 0.05}}, {"form": "C", "W": {"height_A": 2.28, "neighbours_A": {"Ru": [2.6, 2.64, 2.64, 2.66, 2.68, 2.68, 2.7, 2.7, 2.73, 2.81, 2.88, 3.32]}, "next_atom_beyond_those_A": 3.82, "Voronoi_volume_A3": 14.4, "from_the_nearest_Ru_site_A": 0.06, "Bader_charge_e": 0.9}, "over_the_lowest_form_eV": {"r²SCAN": 0.08}}], "lowest_form_over_the_lowest_state_of_W_here_eV": {"r²SCAN": 0.0, "PBEsol": 0.0, "RPBE": 0.0}}, {"defect": "W in place of Ru, with one Ru vacancy", "searched": {"PET-MAD": {"starts": 292, "forms": 269, "paths": 565}, "r²SCAN": {"forms": 31, "paths": 22, "further_tops_looked_at": 6}}, "forms": [{"form": "A", "W": {"height_A": 0.78, "neighbours_A": {"Ru": [2.65, 2.71, 2.72, 2.72, 2.74, 2.75, 2.76, 2.87, 2.87, 3.01, 3.04, 3.14]}, "next_atom_beyond_those_A": 3.36, "Voronoi_volume_A3": 16.1, "from_the_nearest_Ru_site_A": 0.23, "Bader_charge_e": 0.83}, "emptiest_Ru_site_before_it_was_emptied": {"height_A": 0.61, "neighbours_A": {"Ru": [2.38, 2.41, 2.55, 2.62, 2.62, 2.65, 2.65, 2.69, 2.91, 3.07, 3.07]}, "next_atom_beyond_those_A": 3.51, "Voronoi_volume_A3": 14.0}, "nearest_atom_to_that_site_now_A": 2.1, "W_to_that_A": 3.02, "over_the_lowest_form_eV": {"r²SCAN": 0.0}}, {"form": "B", "W": {"height_A": 2.2, "neighbours_A": {"Ru": [2.59, 2.64, 2.65, 2.65, 2.69, 2.69, 2.7, 2.7, 2.78, 2.82, 2.86, 3.07]}, "next_atom_beyond_those_A": 3.82, "Voronoi_volume_A3": 14.3, "from_the_nearest_Ru_site_A": 0.14, "Bader_charge_e": 0.9}, "emptiest_Ru_site_before_it_was_emptied": {"height_A": 0.61, "neighbours_A": {"Ru": [2.38, 2.41, 2.55, 2.62, 2.62, 2.65, 2.65, 2.69, 2.91, 3.07, 3.07]}, "next_atom_beyond_those_A": 3.51, "Voronoi_volume_A3": 14.0}, "nearest_atom_to_that_site_now_A": 2.11, "W_to_that_A": 3.77, "over_the_lowest_form_eV": {"r²SCAN": 0.01}}, {"form": "C", "W": {"height_A": 2.5, "neighbours_A": {"Ru": [2.65, 2.65, 2.67, 2.67, 2.71, 2.71, 2.75, 2.75, 2.75, 2.83, 2.89]}, "next_atom_beyond_those_A": 3.33, "Voronoi_volume_A3": 15.0, "from_the_nearest_Ru_site_A": 0.2, "Bader_charge_e": 0.87}, "emptiest_Ru_site_before_it_was_emptied": {"height_A": 0.61, "neighbours_A": {"Ru": [2.38, 2.41, 2.55, 2.62, 2.62, 2.65, 2.65, 2.69, 2.91, 3.07, 3.07]}, "next_atom_beyond_those_A": 3.51, "Voronoi_volume_A3": 14.0}, "nearest_atom_to_that_site_now_A": 2.12, "W_to_that_A": 3.36, "over_the_lowest_form_eV": {"r²SCAN": 0.08}}, {"form": "D", "W": {"height_A": 2.02, "neighbours_A": {"Ru": [2.65, 2.65, 2.65, 2.67, 2.67, 2.68, 2.71, 2.75, 2.75, 2.75, 2.78]}, "next_atom_beyond_those_A": 3.51, "Voronoi_volume_A3": 14.9, "from_the_nearest_Ru_site_A": 0.06, "Bader_charge_e": 0.88}, "emptiest_Ru_site_before_it_was_emptied": {"height_A": 0.61, "neighbours_A": {"Ru": [2.38, 2.41, 2.55, 2.62, 2.62, 2.65, 2.65, 2.69, 2.91, 3.07, 3.07]}, "next_atom_beyond_those_A": 3.51, "Voronoi_volume_A3": 14.0}, "nearest_atom_to_that_site_now_A": 2.12, "W_to_that_A": 2.65, "over_the_lowest_form_eV": {"r²SCAN": 0.29}}, {"form": "E", "W": {"height_A": 1.89, "neighbours_A": {"Ru": [2.44, 2.59, 2.63, 2.64, 2.65, 2.67, 2.69, 2.69, 2.7, 2.9]}, "next_atom_beyond_those_A": 3.61, "Voronoi_volume_A3": 15.0, "from_the_nearest_Ru_site_A": 0.09, "Bader_charge_e": 0.89}, "emptiest_Ru_site_before_it_was_emptied": {"height_A": 0.61, "neighbours_A": {"Ru": [2.38, 2.41, 2.55, 2.62, 2.62, 2.65, 2.65, 2.69, 2.91, 3.07, 3.07]}, "next_atom_beyond_those_A": 3.51, "Voronoi_volume_A3": 14.0}, "nearest_atom_to_that_site_now_A": 2.12, "W_to_that_A": 2.54, "over_the_lowest_form_eV": {"r²SCAN": 0.33}}, {"form": "F", "W": {"height_A": 1.86, "neighbours_A": {"Ru": [2.6, 2.6, 2.6, 2.64, 2.64, 2.67, 2.68, 2.68, 2.7, 2.7, 2.78, 3.02]}, "next_atom_beyond_those_A": 3.74, "Voronoi_volume_A3": 13.7, "from_the_nearest_Ru_site_A": 0.16, "Bader_charge_e": 0.91}, "emptiest_Ru_site_before_it_was_emptied": {"height_A": 1.77, "neighbours_A": {"Ru": [2.38, 2.56, 2.58, 2.58, 2.59, 2.6, 2.66, 2.66, 2.75, 2.75, 2.88]}, "next_atom_beyond_those_A": 3.57, "Voronoi_volume_A3": 13.3}, "nearest_atom_to_that_site_now_A": 2.05, "W_to_that_A": 4.23, "over_the_lowest_form_eV": {"r²SCAN": 0.39}}, {"form": "G", "W": {"height_A": 0.65, "neighbours_A": {"Ru": [2.4, 2.42, 2.49, 2.59, 2.61, 2.65, 2.68, 2.75, 2.86, 3.05, 3.07]}, "next_atom_beyond_those_A": 3.39, "Voronoi_volume_A3": 13.9, "from_the_nearest_Ru_site_A": 0.05, "Bader_charge_e": 0.86}, "emptiest_Ru_site_before_it_was_emptied": {"height_A": 0.61, "neighbours_A": {"Ru": [2.38, 2.41, 2.55, 2.62, 2.62, 2.65, 2.65, 2.69, 2.91, 3.07, 3.07]}, "next_atom_beyond_those_A": 3.51, "Voronoi_volume_A3": 14.0}, "nearest_atom_to_that_site_now_A": 2.13, "W_to_that_A": 4.25, "over_the_lowest_form_eV": {"r²SCAN": 0.46}}, {"form": "H", "W": {"height_A": 0.96, "neighbours_A": {"Ru": [2.39, 2.41, 2.58, 2.6, 2.64, 2.69, 2.85, 2.91]}, "next_atom_beyond_those_A": 3.0, "Voronoi_volume_A3": 15.5, "from_the_nearest_Ru_site_A": 0.9, "Bader_charge_e": 0.87}, "emptiest_Ru_site_before_it_was_emptied": {"height_A": 1.97, "neighbours_A": {"Ru": [2.56, 2.6, 2.62, 2.62, 2.63, 2.63, 2.63, 2.65, 2.65, 2.65, 2.9]}, "next_atom_beyond_those_A": 3.69, "Voronoi_volume_A3": 13.7}, "nearest_atom_to_that_site_now_A": 1.74, "W_to_that_A": 1.74, "host_atoms_well_off_their_sites": 1, "over_the_lowest_form_eV": {"r²SCAN": 1.09}}, {"form": "I", "W": {"height_A": 0.7, "neighbours_A": {"Ru": [2.43, 2.48, 2.48, 2.6, 2.6, 2.69, 2.69, 2.89, 3.13, 3.13]}, "next_atom_beyond_those_A": 3.48, "Voronoi_volume_A3": 15.4, "from_the_nearest_Ru_site_A": 0.12, "Bader_charge_e": 0.83}, "emptiest_Ru_site_before_it_was_emptied": {"height_A": 2.08, "neighbours_A": {"Ru": [2.64, 2.64, 2.65, 2.65, 2.67, 2.69, 2.71, 2.71, 2.71, 2.74, 2.77, 2.79]}, "next_atom_beyond_those_A": 3.6, "Voronoi_volume_A3": 13.9}, "nearest_atom_to_that_site_now_A": 2.57, "W_to_that_A": 2.57, "over_the_lowest_form_eV": {"r²SCAN": 1.46}}], "lowest_form_over_the_lowest_state_of_W_here_eV": {"r²SCAN": 1.25, "PBEsol": 1.31, "RPBE": 1.18}, "main_hops": [{"hop": 1, "between_forms": ["H", "E"], "atoms_that_move_A": [["W", 1.67], ["Ru", 0.89]], "W_at_the_top": {"neighbours_A": {"Ru": [2.38, 2.41, 2.53, 2.59, 2.64, 2.8]}, "next_atom_beyond_those_A": 3.09, "Voronoi_volume_A3": 16.1, "Bader_charge_e": 0.89}, "top_over_its_two_ends_eV": {"r²SCAN": [0.19, 0.94]}, "top_over_the_lowest_form_eV": {"r²SCAN": 1.27}}, {"hop": 2, "between_forms": ["G", "H"], "atoms_that_move_A": [["Ru", 1.81], ["W", 0.9]], "W_at_the_top": {"height_A": 0.74, "neighbours_A": {"Ru": [2.42, 2.46, 2.49, 2.52, 2.61, 2.62, 2.71, 2.9, 2.9, 2.95]}, "next_atom_beyond_those_A": 3.3, "Voronoi_volume_A3": 14.1, "Bader_charge_e": 0.85}, "top_over_its_two_ends_eV": {"r²SCAN": [0.95, 0.33]}, "top_over_the_lowest_form_eV": {"r²SCAN": 1.42}}, {"hop": 3, "between_forms": ["one that isn't listed", "one that isn't listed"], "atoms_that_move_A": [["Ru", 2.55]], "Ru_at_the_top": {"height_A": 2.54, "neighbours_A": {"Ru": [2.36, 2.42, 2.55, 2.59, 2.63, 2.7, 2.84]}, "next_atom_beyond_those_A": 3.14, "Voronoi_volume_A3": 16.0, "Bader_charge_e": 0.02}, "top_over_the_lowest_form_eV": {"r²SCAN": 1.42}}, {"hop": 4, "between_forms": ["F", "F"], "atoms_that_move_A": [["Ru", 2.57], ["Ru", 2.57]], "Ru_at_the_top": {"height_A": 1.9, "neighbours_A": {"Ru": [2.42, 2.46, 2.47, 2.47, 2.58, 2.64, 2.69, 2.85, 2.89, 2.97]}, "next_atom_beyond_those_A": 3.28, "Voronoi_volume_A3": 13.9, "Bader_charge_e": -0.03}, "top_over_its_two_ends_eV": {"r²SCAN": [1.07, 1.07]}, "top_over_the_lowest_form_eV": {"r²SCAN": 1.46}}, {"hop": 5, "between_forms": ["G", "one that isn't listed"], "atoms_that_move_A": [["Ru", 1.85]], "Ru_at_the_top": {"height_A": 0.6, "neighbours_A": {"Ru": [2.51, 2.51, 2.54, 2.65, 2.71, 2.71, 2.77]}, "next_atom_beyond_those_A": 3.35, "Voronoi_volume_A3": 16.8, "Bader_charge_e": 0.05, "moment_muB": 0.78}, "top_over_the_lowest_form_eV": {"r²SCAN": 1.49}}, {"hop": 6, "between_forms": ["I", "D"], "atoms_that_move_A": [["W", 2.53]], "W_at_the_top": {"height_A": 1.15, "neighbours_A": {"Ru": [2.42, 2.49, 2.49, 2.49, 2.72, 2.72, 2.83, 3.07, 3.07]}, "next_atom_beyond_those_A": 3.44, "Voronoi_volume_A3": 16.4, "Bader_charge_e": 0.85}, "top_over_its_two_ends_eV": {"r²SCAN": [0.62, 1.79]}, "top_over_the_lowest_form_eV": {"r²SCAN": 2.07}}, {"hop": 7, "between_forms": ["I", "G"], "atoms_that_move_A": [["Ru", 2.54], ["Ru", 2.25]], "Ru_at_the_top": {"height_A": 1.74, "neighbours_A": {"Ru": [2.42, 2.46, 2.46, 2.59, 2.65, 2.82, 2.82, 2.86, 2.86]}, "next_atom_beyond_those_A": 3.49, "Voronoi_volume_A3": 15.6, "Bader_charge_e": -0.01}, "top_over_its_two_ends_eV": {"r²SCAN": [1.02, 2.02]}, "top_over_the_lowest_form_eV": {"r²SCAN": 2.48}}], "lowest_route_along_[0001]": {"hops_in_a_repeat": 13, "repeat_A": {"[0001]": 4.26, "[4-510]": 0.0}, "highest_hop": 5, "migration_barrier_eV": {"r²SCAN": 1.49, "PBEsol": 1.6, "RPBE": 1.36}}, "lowest_route_along_[4-510]": {"highest_hop": 7, "migration_barrier_eV": {"r²SCAN": 2.48, "PBEsol": 2.66, "RPBE": 2.3}}}, {"defect": "W as an interstitial, or on a site beside an interstitial Ru atom", "searched": {"PET-MAD": {"starts": 199, "forms": 104, "paths": 708}, "r²SCAN": {"forms": 31, "paths": 10, "further_tops_looked_at": 5}}, "forms": [{"form": "A", "W": {"height_A": 0.59, "neighbours_A": {"Ru": [2.6, 2.61, 2.65, 2.69, 2.69, 2.69, 2.7, 2.7, 2.74, 2.75, 2.98, 2.98]}, "next_atom_beyond_those_A": 3.71, "Voronoi_volume_A3": 14.4, "from_the_nearest_Ru_site_A": 0.12, "Bader_charge_e": 0.91}, "Ru_atom_farthest_off_a_site": {"height_A": 0.59, "neighbours_A": {"Ru": [2.23, 2.37, 2.39, 2.52, 2.54]}, "next_atom_beyond_those_A": 2.87, "Voronoi_volume_A3": 14.3, "from_the_nearest_Ru_site_A": 1.22}, "W_to_that_A": 2.98, "host_atoms_well_off_their_sites": 2, "over_the_lowest_form_eV": {"r²SCAN": 0.0}}, {"form": "B", "W": {"height_A": 0.99, "neighbours_A": {"Ru": [2.65, 2.67, 2.67, 2.68, 2.69, 2.69, 2.74, 2.78, 2.78, 2.78, 2.86, 2.86, 3.16]}, "next_atom_beyond_those_A": 3.79, "Voronoi_volume_A3": 14.4, "from_the_nearest_Ru_site_A": 0.2, "Bader_charge_e": 0.89}, "Ru_atom_farthest_off_a_site": {"height_A": 0.6, "neighbours_A": {"Ru": [2.24, 2.38, 2.39, 2.51, 2.54]}, "next_atom_beyond_those_A": 2.85, "Voronoi_volume_A3": 14.3, "from_the_nearest_Ru_site_A": 1.22}, "W_to_that_A": 2.86, "host_atoms_well_off_their_sites": 2, "over_the_lowest_form_eV": {"r²SCAN": 0.06}}, {"form": "C", "W": {"height_A": 2.15, "neighbours_A": {"Ru": [2.65, 2.67, 2.68, 2.68, 2.68, 2.7, 2.73, 2.73, 2.76, 2.79, 2.89, 2.89, 3.15]}, "next_atom_beyond_those_A": 3.72, "Voronoi_volume_A3": 14.4, "from_the_nearest_Ru_site_A": 0.09, "Bader_charge_e": 0.89}, "Ru_atom_farthest_off_a_site": {"height_A": 0.58, "neighbours_A": {"Ru": [2.24, 2.37, 2.4, 2.52, 2.52]}, "next_atom_beyond_those_A": 2.86, "Voronoi_volume_A3": 14.3, "from_the_nearest_Ru_site_A": 1.23}, "W_to_that_A": 2.89, "host_atoms_well_off_their_sites": 2, "over_the_lowest_form_eV": {"r²SCAN": 0.1}}, {"form": "D", "W": {"height_A": 2.17, "neighbours_A": {"Ru": [2.64, 2.64, 2.64, 2.64, 2.65, 2.65, 2.66, 2.66, 2.71, 2.75, 2.78, 2.81]}, "next_atom_beyond_those_A": 3.65, "Voronoi_volume_A3": 13.7, "from_the_nearest_Ru_site_A": 0.1, "Bader_charge_e": 0.9}, "Ru_atom_farthest_off_a_site": {"height_A": 0.6, "neighbours_A": {"Ru": [2.24, 2.37, 2.38, 2.52, 2.54]}, "next_atom_beyond_those_A": 2.85, "Voronoi_volume_A3": 14.3, "from_the_nearest_Ru_site_A": 1.23}, "W_to_that_A": 5.0, "host_atoms_well_off_their_sites": 2, "over_the_lowest_form_eV": {"r²SCAN": 0.36}}, {"form": "E", "W": {"height_A": 0.63, "neighbours_A": {"Ru": [2.44, 2.56, 2.57, 2.58, 2.64, 2.65, 2.67, 2.71, 2.74, 2.89, 3.07]}, "next_atom_beyond_those_A": 3.49, "Voronoi_volume_A3": 14.1, "from_the_nearest_Ru_site_A": 0.1, "Bader_charge_e": 0.88}, "Ru_atom_farthest_off_a_site": {"height_A": 0.48, "neighbours_A": {"Ru": [2.14, 2.47, 2.51, 2.57, 2.58, 2.59, 2.6, 2.7], "W": [2.71]}, "next_atom_beyond_those_A": 3.41, "Voronoi_volume_A3": 13.3, "from_the_nearest_Ru_site_A": 1.48}, "W_to_that_A": 2.71, "host_atoms_well_off_their_sites": 1, "over_the_lowest_form_eV": {"r²SCAN": 0.42}}, {"form": "F", "W": {"height_A": 1.67, "neighbours_A": {"Ru": [2.2, 2.46, 2.55, 2.55, 2.59, 2.6, 2.67, 2.67, 2.8]}, "next_atom_beyond_those_A": 3.55, "Voronoi_volume_A3": 13.8, "from_the_nearest_Ru_site_A": 0.69, "Bader_charge_e": 0.87}, "Ru_atom_farthest_off_a_site": {"height_A": 0.52, "neighbours_A": {"W": [2.2], "Ru": [2.46, 2.55, 2.56, 2.56, 2.6, 2.61, 2.61, 2.65]}, "next_atom_beyond_those_A": 3.46, "Voronoi_volume_A3": 13.2, "from_the_nearest_Ru_site_A": 1.52}, "W_to_that_A": 2.2, "host_atoms_well_off_their_sites": 1, "over_the_lowest_form_eV": {"r²SCAN": 0.81}}, {"form": "G", "W": {"height_A": 1.7, "neighbours_A": {"Ru": [2.39, 2.43, 2.45, 2.51, 2.53]}, "next_atom_beyond_those_A": 2.85, "Voronoi_volume_A3": 15.5, "from_the_nearest_Ru_site_A": 1.28, "Bader_charge_e": 0.92}, "Ru_atom_farthest_off_a_site": {"height_A": 0.27, "neighbours_A": {"W": [2.39], "Ru": [2.51, 2.54, 2.56, 2.61, 2.67, 2.67, 2.75, 2.77, 3.02]}, "next_atom_beyond_those_A": 3.46, "Voronoi_volume_A3": 14.3, "from_the_nearest_Ru_site_A": 1.3}, "W_to_that_A": 2.39, "host_atoms_well_off_their_sites": 3, "over_the_lowest_form_eV": {"r²SCAN": 0.91}}], "lowest_form_over_the_lowest_state_of_W_here_eV": {"r²SCAN": 1.31, "RPBE": 1.24}, "main_hops": [{"hop": 1, "between_forms": ["F", "G"], "atoms_that_move_A": [["Ru", 1.53], ["Ru", 1.36], ["W", 1.08]], "W_at_the_top": {"height_A": 1.76, "neighbours_A": {"Ru": [2.31, 2.39, 2.43, 2.47, 2.54, 2.64, 2.87, 2.87]}, "next_atom_beyond_those_A": 3.05, "Voronoi_volume_A3": 14.0, "Bader_charge_e": 0.87}, "top_over_its_two_ends_eV": {"r²SCAN": [0.56, 0.46]}, "top_over_the_lowest_form_eV": {"r²SCAN": 1.38}}, {"hop": 2, "between_forms": ["one that isn't listed", "one that isn't listed"], "atoms_that_move_A": [["Ru", 2.75], ["Ru", 2.56], ["Ru", 2.54]], "Ru_at_the_top": {"height_A": 1.7, "neighbours_A": {"Ru": [2.31, 2.33, 2.34, 2.48, 2.49, 2.66, 2.8, 2.84]}, "next_atom_beyond_those_A": 3.08, "Voronoi_volume_A3": 13.5, "Bader_charge_e": 0.02}, "top_over_the_lowest_form_eV": {"r²SCAN": 3.81}}, {"hop": 3, "between_forms": ["D", "E"], "atoms_that_move_A": [["Ru", 2.73], ["W", 2.64], ["Ru", 2.62], ["Ru", 2.26], ["Ru", 1.58]], "W_at_the_top": {"height_A": 1.47, "neighbours_A": {"Ru": [2.33, 2.44, 2.51, 2.58, 2.6, 2.6, 2.84, 2.97]}, "next_atom_beyond_those_A": 3.08, "Voronoi_volume_A3": 14.3, "Bader_charge_e": 0.9}, "top_over_its_two_ends_eV": {"r²SCAN": [3.47, 3.4]}, "top_over_the_lowest_form_eV": {"r²SCAN": 3.83}}], "lowest_route_along_[0001]": {"hops_in_a_repeat": 5, "repeat_A": {"[0001]": 4.26, "[4-510]": 0.0}, "highest_hop": 1, "migration_barrier_eV": {"r²SCAN": 1.38, "PBEsol": 1.33, "RPBE": 1.27}}, "lowest_route_along_[4-510]": {"highest_hop": 3, "migration_barrier_eV": {"r²SCAN": 3.83, "PBEsol": 3.94, "RPBE": 3.57}}}], "result": {"in the perfect crystal": {"carried_in_r²SCAN_by": "W in place of Ru, with one Ru vacancy", "activation_energy_eV": {"r²SCAN": 5.27, "PBEsol": 5.56, "RPBE": 4.9}}, "along [0001]": {"carried_in_r²SCAN_by": "W as an interstitial, or on a site beside an interstitial Ru atom", "activation_energy_eV": {"r²SCAN": 2.68, "PBEsol": 2.89, "RPBE": 2.51}}, "along [4-510]": {"carried_in_r²SCAN_by": "W in place of Ru, with one Ru vacancy", "activation_energy_eV": {"r²SCAN": 3.73, "PBEsol": 3.97, "RPBE": 3.48}}, "segregation_energy_eV_negative_if_bound": {"r²SCAN": -0.34, "PBEsol": -0.39, "RPBE": -0.3}, "easiest_top_over_the_lowest_state_in_the_perfect_crystal_eV": {"r²SCAN": 2.35, "PBEsol": 2.5, "RPBE": 2.21}, "easiest_direction_less_the_perfect_crystal_eV": {"r²SCAN": -2.58, "PBEsol": -2.67, "RPBE": -2.39}, "agreement": "The methods agree on the sign. In r²SCAN, PBEsol and RPBE the activation energy is lower along the boundary. They span 0.28 eV, or 10% of the largest.", "with_the_segregation_energy_counted": {"about": "That difference plus the segregation energy is the change in the activation energy of the flux of W, while it's dilute and in equilibrium with the perfect crystal. A strongly bound one soon fills its sites, and then gains less.", "easiest_direction_less_the_perfect_crystal_eV": {"r²SCAN": -2.92, "PBEsol": -3.06, "RPBE": -2.69}, "agreement": "The methods agree on the sign. In r²SCAN, PBEsol and RPBE that flux has a lower activation energy along the boundary. They span 0.37 eV, or 12% of the largest."}, "log10_rates": {"about": "The common logarithm of (kT/h) exp(−E/kT), per second, with that activation energy as E. The prefactor is assumed, and entropies and correlation are left out, so it may be off by a few powers of ten.", "at_100_C": {"easiest direction": {"r²SCAN": -23.3, "PBEsol": -26.1, "RPBE": -21.0, "spread": 5.1}, "perfect crystal": {"r²SCAN": -58.3, "PBEsol": -62.2, "RPBE": -53.3, "spread": 8.9}}, "at_400_C": {"easiest direction": {"r²SCAN": -6.9, "PBEsol": -8.5, "RPBE": -5.6, "spread": 2.9}, "perfect crystal": {"r²SCAN": -26.3, "PBEsol": -28.5, "RPBE": -23.5, "spread": 5.0}}}}, "structures": {"of": "W as an interstitial, or on a site beside an interstitial Ru atom, at the boundary, relaxed in r²SCAN", "cell_A": [[4.2623, 7.1544, 0.0], [-4.2623, 7.1544, 0.0], [0.0, 0.0, 24.4834]], "boundary_at_z_A": 12.24, "symbols": "Ru Ru Ru Ru Ru Ru Ru Ru Ru Ru Ru Ru Ru Ru Ru Ru Ru Ru Ru Ru Ru Ru Ru Ru Ru Ru Ru Ru Ru Ru Ru Ru Ru Ru Ru Ru Ru Ru Ru Ru Ru Ru Ru Ru Ru Ru Ru Ru Ru Ru Ru Ru Ru Ru Ru Ru Ru Ru Ru Ru Ru Ru Ru Ru Ru Ru Ru Ru Ru Ru Ru Ru Ru Ru Ru Ru Ru Ru Ru Ru Ru Ru Ru Ru Ru Ru Ru Ru Ru Ru Ru Ru Ru Ru Ru Ru Ru Ru Ru Ru Ru Ru Ru Ru Ru Ru Ru Ru W", "lowest_form_A": [[1.07, 2.71, 0.56], [3.2, 4.31, 0.59], [1.07, 0.13, 0.99], [3.2, 1.68, 1.77], [1.07, 2.33, 22.51], [3.2, 6.45, 23.43], [1.07, 4.99, 23.68], [3.2, 1.66, 23.88], [1.07, 9.87, 0.56], [3.2, 11.46, 0.59], [1.07, 7.28, 0.99], [3.2, 8.84, 1.77], [1.07, 9.48, 22.51], [3.2, 13.6, 23.43], [1.07, 12.14, 23.68], [3.2, 8.81, 23.88], [1.07, 4.82, 2.04], [3.2, 6.3, 2.31], [1.07, 2.25, 3.1], [3.2, 3.8, 3.27], [1.07, 6.86, 3.79], [3.2, 1.22, 4.24], [1.06, 4.31, 4.73], [3.2, 5.85, 5.0], [1.06, 1.75, 5.67], [3.2, 3.28, 5.92], [1.07, 6.36, 6.46], [3.2, 0.73, 6.83], [1.07, 3.81, 7.38], [3.2, 5.34, 7.61], [1.07, 1.26, 8.28], [3.2, 2.78, 8.6], [1.11, 5.87, 9.07], [3.2, 0.18, 9.38], [1.08, 3.32, 10.04], [3.2, 4.84, 10.25], [1.22, 0.8, 10.87], [3.2, 2.35, 11.31], [0.96, 5.44, 11.59], [0.05, 0.17, 12.83], [2.08, 7.32, 12.83], [0.96, 5.4, 14.06], [3.2, 2.41, 14.38], [1.19, 0.87, 14.8], [3.2, 4.89, 15.42], [1.07, 3.36, 15.64], [3.2, 0.26, 16.23], [1.09, 5.93, 16.58], [3.2, 2.85, 17.07], [1.07, 1.31, 17.38], [3.2, 5.42, 18.04], [1.06, 3.88, 18.28], [3.2, 0.8, 18.83], [1.06, 6.43, 19.21], [3.2, 3.36, 19.74], [1.06, 1.82, 19.96], [3.2, 5.9, 20.67], [1.06, 4.38, 20.95], [3.2, 1.31, 21.38], [1.07, 6.95, 21.82], [3.2, 3.9, 22.42], [1.07, 11.98, 2.04], [3.2, 13.46, 2.31], [1.07, 9.4, 3.1], [3.2, 10.95, 3.27], [1.07, 14.01, 3.79], [3.2, 8.37, 4.25], [1.07, 11.46, 4.73], [3.2, 13.0, 4.99], [1.07, 8.9, 5.67], [3.2, 10.43, 5.92], [1.07, 13.52, 6.46], [3.2, 7.88, 6.84], [1.06, 10.96, 7.38], [3.2, 12.5, 7.62], [1.07, 8.41, 8.28], [3.2, 9.93, 8.59], [1.03, 13.02, 9.07], [3.2, 7.39, 9.46], [1.06, 10.47, 10.04], [3.2, 11.94, 10.17], [0.91, 7.95, 10.87], [3.2, 9.44, 11.23], [1.17, 12.59, 11.59], [3.2, 11.57, 12.8], [1.09, 10.01, 12.83], [3.2, 14.18, 13.26], [1.17, 12.56, 14.06], [3.2, 9.48, 14.43], [0.94, 8.03, 14.8], [3.2, 12.0, 15.47], [1.06, 10.52, 15.63], [3.2, 7.45, 16.2], [1.04, 13.09, 16.58], [3.2, 9.99, 17.08], [1.06, 8.46, 17.38], [3.2, 12.58, 18.03], [1.07, 11.04, 18.28], [3.2, 7.95, 18.81], [1.07, 13.59, 19.21], [3.2, 10.51, 19.74], [1.07, 8.98, 19.96], [3.2, 13.06, 20.68], [1.07, 11.54, 20.95], [3.2, 8.46, 21.38], [1.07, 14.11, 21.82], [3.2, 11.05, 22.42], [1.04, 2.86, 12.83], [3.2, 4.56, 12.83]], "top_of_the_easiest_route_A": [[1.07, 2.71, 0.56], [3.2, 4.31, 0.59], [1.07, 0.13, 0.99], [3.2, 1.68, 1.77], [1.07, 2.33, 22.51], [3.2, 6.45, 23.43], [1.07, 4.99, 23.68], [3.2, 1.66, 23.88], [1.07, 9.87, 0.56], [3.2, 11.46, 0.59], [1.07, 7.28, 0.99], [3.2, 8.84, 1.77], [1.07, 9.48, 22.51], [3.2, 13.6, 23.43], [1.07, 12.14, 23.68], [3.2, 8.81, 23.88], [1.06, 4.82, 2.05], [3.19, 6.3, 2.31], [1.06, 2.25, 3.1], [3.19, 3.8, 3.27], [1.06, 6.86, 3.8], [3.18, 1.22, 4.25], [1.05, 4.32, 4.74], [3.18, 5.85, 5.0], [1.05, 1.76, 5.68], [3.18, 3.29, 5.94], [1.05, 6.37, 6.47], [3.18, 0.74, 6.84], [1.04, 3.82, 7.39], [3.17, 5.35, 7.63], [1.06, 1.26, 8.31], [3.17, 2.78, 8.59], [1.03, 5.89, 9.09], [3.16, 0.24, 9.49], [1.05, 3.29, 10.05], [3.18, 4.85, 10.24], [1.06, 0.78, 11.02], [3.17, 2.32, 11.31], [0.99, 5.32, 11.58], [3.2, 4.45, 12.81], [1.09, 2.81, 12.82], [2.92, 6.89, 11.84], [1.07, 5.54, 14.0], [3.33, 2.43, 14.33], [1.71, 0.61, 14.35], [3.19, 4.85, 15.42], [1.12, 3.28, 15.55], [3.27, 0.25, 16.24], [1.08, 5.87, 16.6], [3.22, 2.81, 17.07], [1.08, 1.29, 17.34], [3.22, 5.4, 18.02], [1.09, 3.87, 18.27], [3.21, 0.79, 18.82], [1.08, 6.42, 19.21], [3.21, 3.35, 19.73], [1.08, 1.81, 19.93], [3.21, 5.9, 20.68], [1.08, 4.38, 20.94], [3.2, 1.3, 21.38], [1.07, 6.95, 21.82], [3.2, 3.89, 22.42], [1.06, 11.98, 2.05], [3.19, 13.46, 2.32], [1.06, 9.4, 3.1], [3.19, 10.95, 3.27], [1.06, 14.02, 3.8], [3.19, 8.38, 4.25], [1.05, 11.47, 4.74], [3.18, 13.01, 5.0], [1.05, 8.92, 5.68], [3.18, 10.45, 5.94], [1.05, 13.52, 6.47], [3.18, 7.9, 6.82], [1.04, 10.98, 7.39], [3.17, 12.51, 7.64], [1.03, 8.41, 8.3], [3.17, 9.94, 8.59], [1.03, 13.04, 9.08], [3.2, 7.43, 9.39], [1.04, 10.48, 10.08], [3.16, 12.0, 10.23], [0.94, 7.99, 10.9], [3.2, 9.43, 11.29], [1.08, 12.56, 11.63], [3.26, 11.54, 12.83], [1.1, 9.97, 12.81], [3.2, 14.09, 12.28], [1.2, 12.4, 14.05], [3.2, 9.47, 14.38], [1.07, 7.9, 14.58], [3.28, 12.01, 15.44], [1.11, 10.46, 15.65], [3.11, 7.44, 16.31], [1.11, 13.08, 16.54], [3.25, 9.98, 17.06], [1.06, 8.47, 17.37], [3.21, 12.56, 18.03], [1.08, 11.03, 18.26], [3.22, 7.95, 18.86], [1.08, 13.58, 19.21], [3.21, 10.5, 19.73], [1.08, 8.98, 19.95], [3.21, 13.05, 20.68], [1.08, 11.53, 20.95], [3.21, 8.46, 21.38], [1.07, 14.1, 21.82], [3.2, 11.05, 22.42], [3.73, 7.01, 14.0]]}, "notes_on_the_results": {"doubts": ["For W as an interstitial, or on a site beside an interstitial Ru atom, at the boundary: its highest hop along [4-510] moves 5 atoms at once, by 11.8 Å in all, in a cell only 8.3 Å wide, so its barrier may depend on that width."]}, "run_times": ["search for forms and paths on the learned potential PET-MAD, 24 runs (95 to 109 atoms): 2 to 2,807 s each on 8 vCPUs (AMD EPYC, AMD EPYC 9755, Intel Xeon).", "search for forms and paths on the learned potential PET-MAD, 3 runs (107 to 109 atoms): 36 to 3,753 s each on 16 vCPUs (AMD EPYC, AMD EPYC 9755, Intel Xeon).", "r²SCAN relaxations of forms, paths and saddles in the DFT code, 114 runs (95 to 109 atoms): 178 to 15,506 s each on 8 vCPUs (AMD EPYC, Intel Xeon).", "r²SCAN single point, with a search for lower electronic states, in the DFT code, 29 runs (107 to 109 atoms): 35 to 62 s each on one H100.", "PBEsol stresses of the perfect crystal, for its lattice, in the DFT code (2 atoms): 13 s on 16 vCPUs (AMD EPYC).", "PBEsol single point, with a search for lower electronic states, in the DFT code, 18 runs (95 to 109 atoms): 238 to 1,057 s each on 8 vCPUs (AMD EPYC, AMD EPYC 9755, Intel Xeon).", "RPBE stresses of the perfect crystal, for its lattice, in the DFT code (2 atoms): 13 s on 16 vCPUs (AMD EPYC).", "RPBE single point, with a search for lower electronic states, in the DFT code, 18 runs (95 to 109 atoms): 251 to 2,935 s each on 8 vCPUs (AMD EPYC, AMD EPYC 9755, Intel Xeon).", "r²SCAN relaxations of forms, paths and saddles in the DFT code, 15 runs (109 atoms): 13 to 62 s each on one H100.", "force constants on the learned potential PET-MAD, from which DFT's optimiser starts, 13 runs (109 atoms): 39 to 60 s each on 8 vCPUs (AMD EPYC 9755).", "r²SCAN single point, with a search for lower electronic states, in the DFT code (108 atoms): 37 s on one H200.", "r²SCAN single point, with a search for lower electronic states, in the DFT code, 10 runs (95 to 96 atoms): 676 to 2,113 s each on 8 vCPUs (AMD EPYC, AMD EPYC 9755, Intel Xeon)."]}